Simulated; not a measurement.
{"material": "amorphous Si₆₉B₃₁ oxide", "family": "silicate glasses and oxynitrides", "design": {"base": "Si", "second": "B", "second_percent": 31, "third": null, "third_percent": 0, "fourth": null, "fourth_percent": 0, "nitrogen": 0}, "nominal_atomic_percent": {"B": 10.9, "O": 64.85, "Si": 24.25}, "method": "The learned potential PET-MAD-S 1.6 cooled 6 melts of about 99 atoms (starting temperature 4400 to 4500 K) at 120 K/ps, with its pressure corrected to DFT's, to 45% of their starting temperature, and then to 300 K in a few ps. r²SCAN+rVV10 then relaxed each glass's atoms and volume at 0 K. Springs kept the hot anions from pairing. So fast a quench leaves more disorder than a real glass has, and the composition may really crystallise or unmix. VASP then calculated the cells in r²SCAN+rVV10 at one k-point, without spin. A cell counts as relaxed if no force is over 0.15 eV/Å. A learned potential proposes how the ions follow a strain or a field, and directions in which it slides are pinned. That can leave one cell's modulus a fifth too high. The moduli are Voigt's averages, an upper bound. Neighbours are counted within 1.32 times the cation's usual distance to its three nearest anions, and their means are over the cations. The mean bond length averages each kind of bond's median. The formation energy is from the elements' crystals and molecules, whose runs had their own cutoff and k-meshes, with no correction. The electrons' responses are plain r²SCAN's. The spectrum is of independent electrons on a finer mesh, with the empty bands raised by HSE06's shift. Tauc's line is fitted where α is 30,000 to 200,000 per cm, and no gap is given where it ends well below the cells' lowest transitions. The index is at 633 nm, from ε∞ in a finite field, with that spectrum's dispersion.", "check_against_measurements": {"summary": "Against measurements on dense films and bulk glasses of oxides and oxynitrides, this method's mean error, and its root-mean-square error in a change, were: density 1% low and 5% (45 cases); Young's modulus 18% low and 21% (29 cases); index 1% high and 3% (34 cases); dielectric constant κ 3% low and 37% (76 cases); Tauc gap 13% low and 23% (31 cases, and 1 with no value). Over amorphous materials of all sorts, they were 1% high and 2% for 50 bond lengths, and 1% high and 13% for 53 coordination numbers. No formation energy or thermal conductivity was compared.", "properties": {"density": {"bar": "met", "least_change_taken_as_resolved": "12%"}, "Young's modulus": {"bar": "missed, with an error in a change of 21% (23% among films), against a bar of 11% and 64% for predicting no change", "least_change_taken_as_resolved": "26%"}, "refractive index": {"bar": "missed, with an error in a change of 4.1% among films, against a bar of 3.5% and 19% for predicting no change", "least_change_taken_as_resolved": "7%"}, "dielectric constant κ": {"bar": "missed, with an error in a change of 37% (45% among films), against a bar of 15% and 90% for predicting no change", "least_change_taken_as_resolved": "57%"}, "Tauc gap": {"bar": "missed, with an error in a change of 23%, against a bar of 9% and 39% for predicting no change", "least_change_taken_as_resolved": "26%"}, "mean bond length": {"bar": "missed, with an error in a change of 2.7% among films, against a bar of 2% and 22% for predicting no change", "least_change_taken_as_resolved": "4%"}, "mean coordination number": {"bar": "missed, with an error in a change of 13% (15% among films), against a bar of 10% and 69% for predicting no change", "least_change_taken_as_resolved": "17%"}}}, "density_g_per_cm3": {"mean": 2.145, "standard_error": 0.035, "cells": 6}, "youngs_modulus_gpa": {"mean": 54.204, "standard_error": 2.92, "cells": 6}, "refractive_index": {"mean": 1.465, "standard_error": 0.01, "cells": 4}, "static_dielectric_constant": {"mean": 3.659, "standard_error": 0.086, "cells": 4}, "tauc_gap_ev": {"mean": 8.426, "standard_error": 0.085, "cells": 4}, "mean_coordination": {"mean": 3.688, "standard_error": 0.012, "cells": 6}, "mean_bond_length_angstrom": {"mean": 1.556, "standard_error": 0.002, "cells": 6}, "formation_energy_ev_per_atom": {"mean": -2.858, "standard_error": 0.004, "cells": 6}, "reuss_lower_bound_on_youngs_modulus_gpa": 45.741, "neighbours": {"B": {"O": {"number": 2.984, "median_distance_angstrom": 1.366}}, "O": {"B": {"number": 0.497, "median_distance_angstrom": 1.366}, "Si": {"number": 1.5, "median_distance_angstrom": 1.62}}, "Si": {"O": {"number": 4.0, "median_distance_angstrom": 1.62}}}, "spectrum": {"note": "Near and below the gap it includes the defect states that so fast a quench leaves.", "photon_energy_ev": [7.4, 7.9, 8.4, 8.9, 9.4, 9.9, 10.4, 10.9, 11.4], "epsilon_2": [0.0, 0.006, 0.034, 0.137, 0.512, 1.018, 1.415, 1.522, 1.741]}, "notes_on_the_results": {"remarks": ["HSE06's highest filled and lowest empty levels at Γ, which may be a defect's, lie 7.51, 7.51, 7.33, 7.38 eV apart in the cells. It puts the six levels on each side of the gap 1.15 eV further apart, on average, than r²SCAN does.", "Tauc's line is fitted to the cells' mean r²SCAN spectrum of independent electrons, raised by that much, where α is 30,000 to 200,000 cm⁻¹. α first reaches 10,000 cm⁻¹ at 8.50 eV and 100,000 cm⁻¹ at 9.30 eV.", "The cells' own indices are 1.454, 1.442, 1.488, 1.474, and those cells' mean density is 2.140 g/cm³."]}, "run_times": ["melt and quench on the learned potential PET-MAD-S 1.6, 4 runs (97 to 102 atoms): 2,838 to 7,088 s each on 4 vCPUs (AMD EPYC, Intel Xeon).", "r²SCAN+rVV10 relaxation in VASP, 6 runs (97 to 102 atoms): 223 to 1,832 s each on 16 vCPUs (AMD EPYC, Intel Xeon).", "r²SCAN response to a field in VASP, 4 runs (97 to 102 atoms): 559 to 1,445 s each on 16 vCPUs (AMD EPYC, Intel Xeon).", "r²SCAN response to a field in VASP (again, by damped steps, as the Born charges had missed their sum rule), 3 runs (97 to 102 atoms): 922 to 1,291 s each on 16 vCPUs (AMD EPYC, Intel Xeon).", "r²SCAN+rVV10 force constants in VASP, 4 runs (97 to 102 atoms): 431 to 1,774 s each on 16 vCPUs (AMD EPYC, Intel Xeon).", "r²SCAN+rVV10 elastic constants in VASP, 6 runs (97 to 102 atoms): 643 to 1,110 s each on 16 vCPUs (AMD EPYC, Intel Xeon).", "HSE06 levels in VASP, 4 runs (97 to 102 atoms): 81 to 156 s each on 16 vCPUs (AMD EPYC).", "r²SCAN optical spectrum in VASP, 4 runs (97 to 102 atoms): 395 to 621 s each on 16 vCPUs (AMD EPYC, Intel Xeon).", "melt and quench on the learned potential PET-MAD-S 1.6 (with VASP's single points, to correct its pressure), 2 runs (97 to 102 atoms): 2,573 to 3,877 s each on 4 vCPUs (Intel Xeon)."]}